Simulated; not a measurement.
{"formula": "HoPO4", "space_group": "I4_1/amd", "property": "Seebeck coefficient against doping and temperature", "of": {"carriers": "holes"}, "method": {"name": "Boltzmann equation at a constant relaxation time, on r²SCAN's bands with spin–orbit coupling", "program": "VASP 6.6.1 and BoltzTraP2 26.3.1", "known_error": "In our only tests with gaps over 1 eV in r²SCAN, on three oxides and TiCoSb, whose gaps reach 2.2 eV, it fell short of all 14 measured coefficients, typically by a third."}, "notes": ["The bands are VASP's, with its own PAW files, since our DFT code can't give spin–orbit coupling with the PAW files that we made to hold 4f in the core. So their gap without the coupling can differ from the ground state's.", "BoltzTraP2 interpolated the bands from 186 k-points that symmetry leaves distinct, and misses further points near the edges by about 3 meV.", "Each mass is that of one parabolic band with as many holes and the same conductivity or Seebeck coefficient.", "The values without an axis are for grains of all orientations side by side.", "While one sign of carrier conducts, the coefficient depends on how the relaxation time changes with energy, and not on its length. The second set of values has scattering in proportion to the density of states, which in doped crystals missed measurements by more, nearly always falling short, and sometimes had the wrong sign.", "Doping only moves the Fermi level in the static crystal's bands, which is crude at 10²¹ per cm³. Phonon drag and polarons are left out, and whether the crystal can be so doped or so heated isn't calculated.", "The remaining notes are on the crystal's structure and ground state.", "Ho is calculated as trivalent, with its 4f electrons held in the core, so their moment and levels are left out. Its PAW file is pslibrary's, regenerated with an added f projector that was set by agreement with VASP.", "The gap in r²SCAN is usually too narrow, but the 4f levels that are left out, above all Pr's and Tb's, can really lie inside a wide gap, and make the real one narrower still."], "caution": "Some of these results are doubtful; see the notes after them.", "structure": {"origin_choice": 2, "cell": {"a": 6.862, "c": 5.993}, "sites": [["Ho", "4a", 0, 0.75, 0.125], ["P", "4b", 0, 0.25, 0.375], ["O", "16h", 0, 0.0746, 0.2146]], "relaxed_in": "r²SCAN", "starting_structure": "a measured one from the Crystallography Open Database"}, "values": {"net_doping_per_cm3": [1e+18, 1e+19, 1e+20, 1e+21], "seebeck_coefficient_microvolt_per_K": {"300 K": [673, 476, 282, 133], "600 K": [807, 609, 412, 232], "900 K": [868, 670, 472, 280]}, "seebeck_coefficient_with_scattering_by_density_of_states_microvolt_per_K": {"300 K": [612, 414, 221, 55], "600 K": [712, 514, 318, 141], "900 K": [786, 588, 391, 207]}, "seebeck_coefficient_by_axis_microvolt_per_K": {"a": {"300 K": [666, 468, 274, 123], "600 K": [790, 592, 396, 216], "900 K": [853, 655, 457, 265]}, "c": {"300 K": [727, 529, 334, 179], "600 K": [870, 672, 475, 284], "900 K": [911, 713, 514, 316]}}, "conductivity_over_relaxation_time_1e18_per_ohm_m_s": {"300 K": [0.0093, 0.093, 0.92, 8.6], "600 K": [0.0086, 0.086, 0.86, 8.4], "900 K": [0.0081, 0.081, 0.81, 7.9]}, "conductivity_over_relaxation_time_by_axis_1e18_per_ohm_m_s": {"a": {"300 K": [0.012, 0.12, 1.2, 11], "600 K": [0.01, 0.1, 1.0, 9.6], "900 K": [0.0089, 0.089, 0.89, 8.6]}, "c": {"300 K": [0.0034, 0.034, 0.36, 4.5], "600 K": [0.0053, 0.053, 0.54, 5.9], "900 K": [0.0064, 0.064, 0.64, 6.7]}}, "fermi_level_below_the_valence_band_top_eV": {"300 K": [-0.14, -0.08, -0.02, 0.08], "600 K": [-0.34, -0.22, -0.1, 0.04], "900 K": [-0.57, -0.39, -0.21, -0.02]}, "conductivity_mass_in_electron_masses": {"300 K": [3.0, 3.0, 3.1, 3.3], "600 K": [3.3, 3.3, 3.3, 3.4], "900 K": [3.5, 3.5, 3.5, 3.5]}, "seebeck_mass_in_electron_masses": {"300 K": [4.0, 4.0, 4.1, 5.2], "600 K": [5.7, 5.7, 5.7, 6.3], "900 K": [6.1, 6.1, 6.1, 6.2]}, "highest_power_factor_over_relaxation_time_1e10_W_per_m_K2_s": {"300 K": 15, "600 K": 45, "900 K": 62}, "doping_at_that_power_factor_per_cm3": {"300 K": 1e+21, "600 K": 1e+21, "900 K": 1e+21}, "seebeck_coefficient_at_that_power_factor_microvolt_per_K": {"300 K": 133, "600 K": 232, "900 K": 280}, "gap_of_these_bands_eV": 6.85}, "ground_state": {"method": "r²SCAN", "program": "our DFT code", "energy_above_hull_meV_per_atom": 0, "magnetic_order_without_4f_moments": "none"}, "notes_on_the_results": {"notes": ["The bands have a gap of 6.85 eV, against a gap of 6.88 eV without spin–orbit coupling. The 4f electrons of Ho are held in the core. That leaves out their moments, which would scatter the carriers, and their levels, which may lie in the gap and trap them.", "Within 0.3 eV of their top, the valence bands have maxima at Γ (one valley), at a point near k = (0.01, 0, 0.39) (2 valleys, 0.13 eV lower) and at a point near k = (0.01, 0, 0.44) (2 valleys, 0.17 eV lower). Here k is in the reciprocal axes of the conventional cell. Valleys with a barrier of under 15 meV between them count as one.", "The highest power factor is sought among the dopings of 10¹⁷ to 10²¹ per cm³ that give the coefficient the carriers' own sign, and leave the Fermi level within 0.5 eV of the gap. At 300, 600 and 900 K it is still rising at one of those limits.", "The remaining notes are on the crystal's structure and ground state.", "Learned potentials relaxed some other structures of this formula and put them higher, and DFT didn't calculate them, so one may still be lower."]}, "run_times": {"this_property": ["VASP, r²SCAN single point, 2 runs (12 atoms): 64 s (32 k-points, light settings) and 1.8 min (144 k-points) on 4 vCPUs (AMD EPYC).", "VASP, r²SCAN single point with band energies (12 atoms, 4×4×4 k-mesh, bands at 61 k-points): 3.8 min on 4 vCPUs (AMD EPYC).", "VASP, r²SCAN+SOC single point with band energies, 3 runs (12 atoms, 4×4×4 k-mesh): from 8.6 min (bands at 27 k-points) to 22 min (bands at 159 k-points) on 16 vCPUs (AMD EPYC), summing to 42 min.", "BoltzTraP2, band interpolation and Boltzmann transport (12 atoms, 22 bands, 186 irreducible k-points): 12 s on 4 vCPUs (AMD EPYC).", "BoltzTraP2, band interpolation and search for valleys (12 atoms, 22 bands, 186 irreducible k-points): 4 s on 4 vCPUs (AMD EPYC).", "Together these used 12 vCPU-hours."]}}